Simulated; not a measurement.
{"formula": "CsBaFe2Br8", "space_group": "P1", "property": "orbital make-up of the electronic states", "method": {"name": "r²SCAN+U+rVV10 (U = 2.5 eV on Fe), with Löwdin's projections of the states", "program": "our DFT code", "known_error": "In our tests on eleven compounds of Cr to Ni, VASP's U, which acts on other orbitals than our DFT code's, gave the d states 1 to 9 points more of the valence edge, in one made the lowest empty state another band's, and moved the d states' centre up by up to 0.4 eV and the anion's p down by up to 0.6 in the five where those were compared, while another choice of orbitals often changes a share by 10 to 60% of itself."}, "notes": ["Our DFT code projects the states on free atoms' orbitals, made orthogonal by Löwdin's method, and our own script averages over energy, so counts and shares are approximate.", "A shell's centre is the mean energy of the middle 80% of its filled states, over all its element's atoms, and its marks are the means around their 10% and 90% points. Its count includes its share of the bonds, so a formally empty shell has one too.", "Energies are from the valence-band top, and states are counted down to −12 eV, or −17 for Cs 5p, Ba 5p and Br 4p. A shell may have gaps between its marks, so its centre is a mean and needn't be a level. Weight in a distant band can pull a mark far out, and the centre too.", "The U lowers the filled states of the shell that it acts on and raises the empty ones, so these figures depend on its size.", "The shares of the highest filled and the lowest empty state are means over any states that are degenerate with them. Those within 0.3 eV can differ, since a flatter band nearby can outweigh that state.", "The rest of the states lies in shells that aren't named, such as most elements' outer s, or in no orbital, as between the atoms. Most metals' empty p shells aren't projected on, so their neighbours' counts and shares take in part of that weight.", "The empty d shell of Ba is projected on for the shares, and not for the counts.", "The empty d shell of Cs isn't projected on, so the other atoms' shares take in part of that weight.", "The d shell of Ba is wide enough to take in part of the neighbours' states, so its weight in the filled states can be too high.", "These states are calculated without spin–orbit coupling, which would split Ba 5p, Br 4p and Cs 5p.", "The remaining notes are on the crystal's structure and ground state.", "In our tests on five chlorides and bromides, the gap in r²SCAN with a U was up to 1.5 eV too narrow.", "r²SCAN+U+rVV10 can choose the wrong magnetic order, or give one to a crystal that really has none.", "With a U, an order of the d orbitals can distort a crystal far more than it really does."], "caution": "The crystal's structure or ground state is in some doubt; see the notes after the results.", "values": {"filled_shells": {"Cs 5p": {"electrons_per_atom": 6.0, "centre_eV": -7.36, "lower_mark_eV": -7.4, "upper_mark_eV": -7.3}, "Ba 5p": {"electrons_per_atom": 6.0, "centre_eV": -12.36, "lower_mark_eV": -12.9, "upper_mark_eV": -12.2}, "Fe 3d": {"electrons_per_atom": 6.1, "centre_eV": -5.08, "lower_mark_eV": -7.4, "upper_mark_eV": -1.2}, "Br 4p": {"electrons_per_atom": 5.6, "centre_eV": -2.34, "lower_mark_eV": -4.0, "upper_mark_eV": -1.1}}, "shares_within_0.3_eV_of_the_valence_band_top_percent": {"Fe 3d": 70, "Br 4p": 28, "Ba 5d": 1, "the rest": 1}, "shares_within_0.3_eV_of_the_conduction_band_bottom_percent": {"Fe 3d": 77, "Br 4p": 20, "the rest": 2}, "shares_of_the_highest_filled_state_percent": {"Fe 3d": 68, "Br 4p": 30, "Ba 5d": 1, "the rest": 1}, "shares_of_the_lowest_empty_state_percent": {"Fe 3d": 75, "Br 4p": 23, "the rest": 2}}, "structure": {"cell": {"a": 6.345, "b": 6.465, "c": 11.736, "alpha": 84.94, "beta": 85.96, "gamma": 64.27}, "sites": [["Cs", "1a", 0, 0, 0], ["Ba", "1a", 0.1083, 0.8616, 0.5348], ["Fe", "1a", 0.4021, 0.3831, 0.2754], ["Fe", "1a", 0.6124, 0.6093, 0.7717], ["Br", "1a", 0.1263, 0.3836, 0.4239], ["Br", "1a", 0.2401, 0.5691, 0.7718], ["Br", "1a", 0.2753, 0.3626, 0.0978], ["Br", "1a", 0.4341, 0.7306, 0.2887], ["Br", "1a", 0.5913, 0.8789, 0.6025], ["Br", "1a", 0.6396, 0.7046, 0.9627], ["Br", "1a", 0.7774, 0.076, 0.3011], ["Br", "1a", 0.9118, 0.237, 0.7154]], "relaxed_in": "r²SCAN+U+rVV10 (U = 2.5 eV on Fe)", "starting_structure": "a calculated one from the Alexandria database"}, "ground_state": {"method": "r²SCAN+U+rVV10", "program": "our DFT code", "energy_above_hull_meV_per_atom": 66, "magnetic_order": "antiferromagnetic", "kind_of_order_is_decided_in_this_method": false}, "notes_on_the_results": {"notes": ["The highest energy at which Cs 5p holds most of the states is −7.21 eV, and the next band begins 2.05 eV above that. The highest energy at which Ba 5p holds most of the states is −12.21 eV, and the next band begins 4.70 eV above that.", "The remaining notes are on the crystal's structure and ground state.", "The crystal's relaxation began in space group C2/m with 12 atoms in the primitive cell, and didn't keep that symmetry.", "The magnetic order is undecided, since the lowest states are too close to rank with confidence.", "The electrons with a U may settle in several states, and this is the lowest that a search found in this cell."]}, "run_times": {"this_property": ["Our DFT code, r²SCAN+U+rVV10 single point with density of states, 2 runs (24 atoms, 45 k-points, 225-point k-mesh for the density of states, spin-polarised): 13 to 16 min each on 16 vCPUs (Intel Xeon).", "Of these, the runs added for the analysis of the shells (methods run: r²SCAN+U+rVV10) used 3.6 vCPU-hours.", "Of these, the runs added for the analysis of the band edges (methods run: r²SCAN+U+rVV10) used 4.2 vCPU-hours.", "A calculation may also rest on runs that weren't added for it."]}}